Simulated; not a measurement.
{"formula": "NH6AsO4", "space_group": "I-42d", "property": "refractive index and optical absorption", "method": {"name": "r²SCAN by independent particles, moved to HSE06's gap, without excitons, local fields, phonons or spin–orbit coupling", "program": "dft", "known_error": "In our tests on 54 crystals with direct gaps over 1.2 eV, it missed the refractive index measured below the gap by 3% on average, while Abbe numbers were about a quarter too high, and absorption near the edge was often only half the measured."}, "notes": ["The onsets share the error of HSE06's gap. In our tests on 19 crystals other than halides to which it gave over 6 eV, HSE06 missed the measured gap, mostly an edge of absorption, by 0.65 eV on average, and was usually too narrow.", "The remaining notes are on the crystal's structure and ground state.", "The gap in r²SCAN is typically 20 to 30% too narrow, by our tests."], "values": {"refractive_index_at_long_wavelengths": 1.58, "electronic_permittivity": 2.49, "refractive_index_at_589_nm": 1.59, "refractive_index_at_589_nm_by_polarisation": {"across c": 1.6, "along c": 1.58}, "birefringence_at_long_wavelengths": 0.018, "birefringence_at_589_nm": 0.018, "abbe_number": 61, "onset_of_direct_absorption_at_1_per_μm_eV": 6.53, "onset_above_band_gap_eV": 0.35, "onset_of_direct_absorption_at_10_per_μm_eV": 7.13, "direct_absorption_at_589_nm_per_μm": 0, "efficiency_of_an_ideal_solar_cell_0.5_μm_thick_by_direct_absorption_percent": 0.0}, "measured": ["Measured: refractive index 1.5232 (at 589 nm, along c).", "Measured: refractive index 1.58 (in the basal plane, approximate).", "Measured: refractive index 1.5217 (tetragonal, at 589 nm, along c).", "Measured: refractive index 1.5186 (tetragonal, at 656 nm, along c).", "Measured: refractive index 1.58 (single crystal, in the basal plane, approximate, visible).", "Measured: refractive index 1.5766 (at 589 nm, in the basal plane, 298 K).", "Measured: refractive index 1.522 (at 589.3 nm, along c)."], "structure": {"cell": {"a": 7.913, "c": 7.03}, "sites": [["N", "4a", 0, 0, 0], ["H", "8d", 0.3586, 0.25, 0.125], ["H", "16e", 0.061, 0.5835, 0.1626], ["As", "4b", 0, 0, 0.5], ["O", "16e", 0.0983, 0.6457, 0.888]], "relaxed_in": "r²SCAN", "starting_structure": "a calculated one from the Materials Project"}, "ground_state": {"method": "r²SCAN", "program": "dft", "energy_above_hull_meV_per_atom": 52, "magnetic_order": "none"}, "notes_on_the_results": {"notes": ["Every transition is moved up by 1.25 eV, which makes the least direct gap 6.19 eV, as in HSE06. That is also its band gap, to within 0.02 eV.", "The transition across r²SCAN's least direct gap, at Γ, is forbidden or nearly so: its Kane energy 2|p|²/m is under 0.01 eV. The first transition at that point whose mean Kane energy is 1 eV or more lies 0.65 eV higher.", "Direct absorption that is under 1 per μm, but can still matter in a thick piece, begins at the least direct gap of 6.19 eV.", "Some polarisation reaches 1 per μm at 6.49 eV, and at 6.66 eV all of them do, a spread of 0.17 eV. By axis, it is first reached at 6.49 eV across c and 6.66 eV along c.", "Up to 13 eV, the mean ε₂, smoothed by 0.1 eV, has peaks of 1.9 at 8.4 eV, 2.7 at 10.7 eV and 2.5 at 11.7 eV.", "The remaining notes are on the crystal's structure and ground state.", "Another structure of this formula, one from the Materials Project in space group I-42d too but with its atoms arranged differently, lies 18 meV per atom below the crystal."]}, "run_times": {"this_property": ["HSE06 single point with band energies (24 atoms, 3×3×3 k-mesh, bands at 5 k-points): 16 s on 16 vCPUs (AMD EPYC).", "r²SCAN single point with independent-particle optics (24 atoms, 72 k-points, 36-point k-mesh for the optics, 106 bands, k·p interpolation between the k-points): 36 s on 4 vCPUs (AMD EPYC).", "r²SCAN single point with independent-particle optics (24 atoms, 72 k-points, 1 k-point for the optics, 39 empty bands): 15 s on 4 vCPUs (AMD EPYC).", "Together these used 7.7 vCPU-minutes."]}}